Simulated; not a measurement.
{"formula": "BaLaMgRuO6", "space_group": "I-4", "property": "effective masses", "method": {"name": "r²SCAN without spin–orbit coupling or phonons, as the bare bands' conductivity masses, averaged over each edge's carriers at 300 K", "program": "The DFT code and BoltzTraP2 26.3.1", "known_error": "We have no test on magnets or on bands as narrow as its holes', whose masses depend strongly on the functional, and whose real carriers often hop as small polarons."}, "notes": ["A carrier's mass is the harmonic mean over directions.", "The distance to the next band is the least at one k-point, among the states within 0.1 eV of the edge.", "The masses are averaged over magnetic domains.", "The moments are held in their order, which a real crystal may have lost at 300 K. Another order, even of nearly the same energy, can halve or double a heavy mass.", "The remaining notes are on the crystal's structure and ground state.", "r²SCAN can choose the wrong magnetic order, or give one to a crystal that really has none."], "caution": "Some of these results are doubtful; see the notes after them.", "values": {"electron_mass_mₑ": 2.1, "electron_masses_by_direction_mₑ": {"in the ab plane": 2.8, "along c": 1.4}, "electron_density_of_states_mass_mₑ": 2.5, "effective_density_of_conduction_states_at_300_K_per_cm3": 9.9e+19, "distance_to_the_next_conduction_band_of_its_spin_eV": 0.26, "hole_mass_mₑ": 3.2, "hole_masses_by_direction_mₑ": {"in the ab plane": 3.9, "along c": 2.4}, "hole_density_of_states_mass_mₑ": 3.3, "effective_density_of_valence_states_at_300_K_per_cm3": 1.5e+20, "distance_to_the_next_valence_band_of_its_spin_eV": 0.27}, "structure": {"cell": {"a": 5.605, "c": 8.063}, "sites": [["Ba", "2a", 0, 0, 0], ["La", "2b", 0, 0, 0.5], ["Mg", "2c", 0, 0.5, 0.25], ["Ru", "2d", 0, 0.5, 0.75], ["O", "4f", 0, 0.5, 0.5074], ["O", "8g", 0.2007, 0.215, 0.7346]], "relaxed_in": "r²SCAN", "starting_structure": "a calculated one from the Materials Project"}, "ground_state": {"method": "r²SCAN", "program": "dft", "energy_above_hull_meV_per_atom": 14, "magnetic_order": "antiferromagnetic"}, "notes_on_the_results": {"notes": ["The gap of these bands, 1.19 eV, is well under HSE06's, 2.48, so their edges may be other states than the real ones, or have other shapes.", "The magnetic cell is twice as large as the crystal's primitive cell. That folds the bands, so the next band can be the same one, brought from another wavevector.", "The remaining notes are on the crystal's structure and ground state.", "Without a U, the gap in r²SCAN of a compound with moments on an open d shell can be several times too narrow.", "The ground state leaves out spin–orbit coupling, which is strong on Ru, and can change or remove the moments, and with them the order and any gap."]}, "run_times": {"this_property": ["r²SCAN single point with band energies, 5 runs (20 atoms, 150 k-points, spin-polarised): from 32 s (bands at 67 k-points) to 86 s (bands at 295 k-points) on 16 vCPUs (AMD EPYC), summing to 5.7 min.", "BoltzTraP2, band interpolation and Boltzmann transport (20 atoms, 12 bands, 554 irreducible k-points): 8 s on 4 vCPUs (AMD EPYC).", "Together these used 91 vCPU-minutes."]}}